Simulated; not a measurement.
{"formula": "Y6CuSe5", "space_group": "C2/m", "property": "plasma frequency and Fermi velocity", "method": {"name": "r²SCAN", "program": "The DFT code and BoltzTraP2 26.3.1", "known_error": "In our tests on 28 metals, its plasma frequencies missed the measured ones by 13% in the median and were mostly too high, most of all in the magnets Fe and FeSn, at 1.7 and 2.6 times the measured."}, "notes": ["BoltzTraP2 interpolated the bands from 214 irreducible k-points. The sums over the Fermi surface are at 300 K, without spin–orbit coupling. The plasma frequency is Drude's, unscreened. All electrons are taken to have one mean free path λ, which isn't calculated. Correlations that make electrons heavier are left out."], "values": {"plasma_frequency_eV": 2.33, "rms_fermi_velocity_1e5_m_per_s": 4.08, "resistivity_times_mean_free_path_1e-16_ohm_m2": 39.6, "lowest_plasma_frequency_eV": 2.28, "highest_plasma_frequency_eV": 2.39, "resistivity_times_mean_free_path_along_best_axis_1e-16_ohm_m2": 37.7, "resistivity_times_mean_free_path_along_worst_axis_1e-16_ohm_m2": 41.6}, "structure": {"cell": {"a": 7.088, "b": 12.236, "c": 7.067, "beta": 109.45}, "sites": [["Y", "4i", 0.2361, 0, 0.759], ["Y", "8j", 0.2371, 0.1584, 0.2377], ["Cu", "2a", 0, 0, 0], ["Se", "2d", 0, 0.5, 0.5], ["Se", "4g", 0, 0.3346, 0], ["Se", "4h", 0, 0.1743, 0.5]], "relaxed_in": "r²SCAN", "starting_structure": "a calculated one from the Alexandria database"}, "ground_state": {"method": "r²SCAN", "program": "dft", "energy_above_hull_meV_per_atom": 0, "magnetic_order": "none"}, "notes_on_the_results": {"notes": ["The plasma frequency is 2.39 eV at 11° from the normal to the bc plane, 2.32 at 11° from c and 2.28 along b, with a root mean square of 2.33. On their own k-mesh, these sums have 0.30 states per eV and atom at the Fermi level.", "The resistivity times λ is 37.7 × 10⁻¹⁶ Ω m² at 9° from the normal to the bc plane, 39.7 at 9° from c and 41.6 along b, with a harmonic mean of 39.6."]}, "run_times": {"this_property": ["r²SCAN single point with band energies, 3 runs (12 atoms, 180 k-points): from 16 s (bands at 88 k-points) to 36 s (bands at 320 k-points) on 16 vCPUs (AMD EPYC), summing to 78 s.", "BoltzTraP2, band interpolation and Boltzmann transport, 2 runs (12 atoms, 6 bands): 4 s (214 irreducible k-points) and 5 s (88 irreducible k-points) on 4 vCPUs (AMD EPYC).", "Together these used 21 vCPU-minutes."]}}